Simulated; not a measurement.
{"formula": "Co4RhAl5", "space_group": "P4/mmm", "property": "magnetic ground state among collinear orders", "method": {"name": "r²SCAN", "program": "dft", "known_error": "On metals of V to Ni other than oxides and halides in our tests, it told rightly whether a magnet has a net moment or is an antiferromagnet in 82 of 96, made strong magnets' net moments 14% too large on average, and gave moments to 13 of 22 that have no magnetic order. Its competing phases and elements may have used any of our builds. Put on one zero, their energies agreed within 0.13 meV per atom in nine of ten, but about one magnetic run in fifty ended in another state."}, "notes": ["The moments are spins alone, and a site's is that within a sphere whose radius is about 0.4 of its atom's shortest bond.", "A label such as Co1 counts that element's sites, in the structure's order.", "r²SCAN puts the magnetic metals Cr, Fe and Co too low in energy beside many of their compounds, so one that has been made can seem unstable, most of all where that element is among its competing phases.", "Plain r²SCAN's moments in the antiferromagnetic metals that we tested were about right where the measured ones are large, but 1 to 2 μB too high where those are about 2 μB or less. Plain r²SCAN also gives moments, small or large, to many metals that have no magnetic order."], "caution": "Some of these results are doubtful; see the notes after them.", "values": {"magnetic_order": "antiferromagnetic", "kind_of_order_is_decided_in_this_method": true, "net_moment_μB_per_formula_unit": 0.0, "site_moments_μB": {"Co1": [0.55, -0.55], "Co2": [0.61, -0.61], "Rh": [0.08, -0.08]}, "list_of_orders": [{"order": "the ground state's order (spins opposed in all of the Co1–Co2 pairs at 2.78 Å, all of the Co2–Co2 pairs at 2.79 Å, none of the Co1–Co1 pairs at 2.88 Å and none at 5.84 Å)", "energy_meV_per_magnetic_atom": -10.0}, {"order": "spins opposed in all of the Co1–Co2 pairs at 2.78 Å, all of the Co2–Co2 pairs at 2.79 Å, none of the Co1–Co1 pairs at 2.88 Å and all at 5.84 Å", "energy_meV_per_magnetic_atom": -9.8}, {"order": "spins opposed in all of the Co1–Co2 pairs at 2.78 Å, all of the Co2–Co2 pairs at 2.79 Å, half of the Co1–Co1 pairs at 2.88 Å and all at 5.84 Å", "energy_meV_per_magnetic_atom": -4.8}, {"order": "spins opposed in all of the Co1–Co2 pairs at 2.78 Å, none of the Co2–Co2 pairs at 2.79 Å, none of the Co1–Co1 pairs at 2.88 Å and none at 5.84 Å", "energy_meV_per_magnetic_atom": 0}]}, "structure": {"cell": {"a": 2.88, "c": 14.176}, "sites": [["Co", "2g", 0, 0, 0.2057], ["Co", "2g", 0, 0, 0.4018], ["Rh", "1a", 0, 0, 0], ["Al", "1d", 0.5, 0.5, 0.5], ["Al", "2h", 0.5, 0.5, 0.109], ["Al", "2h", 0.5, 0.5, 0.3041]], "relaxed_in": "r²SCAN", "starting_structure": "a calculated one from the Alexandria database"}, "ground_state": {"method": "r²SCAN", "program": "dft", "energy_above_hull_meV_per_atom": 8}, "notes_on_the_results": {"notes": ["By their coarse meshes of k-points, the list's energies can be several meV off.", "Spins are opposed in all of the Co1–Co2 pairs at 2.78 Å and in all of the Co2–Co2 pairs at 2.78 Å.", "This is the lowest state found from 26 collinear starts. The list's distances and energies, per Co, are from rougher runs with fewer k-points, on the structure relaxed from parallel spins. With the two compared states relaxed and with the full k-points, this state lies 10.3 meV per Co below the state that parallel spins led to. Some spins of a parallel start turned over by themselves, so there is no relaxed parallel state to compare with. The list leaves out further states, from −4.8 up."]}}